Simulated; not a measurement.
{"formula": "Tl3Ce3TiS8", "space_group": "R-3m", "property": "band gap", "method": {"name": "HSE06, without phonons or spin–orbit coupling", "program": "dft", "known_error": "We have no test on such magnets, and in our tests on 44 magnetic insulators of 3d metals HSE06 missed the measured gap by 0.7 eV on average."}, "notes": ["Spin–orbit coupling, which is left out, may narrow this gap.", "In our tests on 202 insulators with thallium, it took 0.15 eV off the gap in the median, and up to 1.0.", "HSE06 with spin–orbit coupling isn't set up here for magnets.", "Coordinates of k are in the reciprocal axes of the conventional cell.", "The remaining notes are on the crystal's structure and ground state.", "r²SCAN leaves the 4f electron of trivalent Ce at the Fermi level, which can make an insulator a metal. A partly filled 4f shell has several states in r²SCAN, and a calculation can end in one that is up to 0.1 eV per atom above the lowest.", "r²SCAN+rVV10 can give a metal moments that are too large, or that the real one lacks, and can choose the wrong order."], "caution": "The crystal's structure or ground state is in some doubt; see the notes after the results.", "structure": {"cell": {"a": 8.069, "c": 22.301}, "sites": [["Tl", "9d", 0.5, 0, 0.5], ["Ce", "9e", 0.5, 0, 0], ["Ti", "3a", 0, 0, 0], ["S", "6c", 0, 0, 0.2632], ["S", "18h", 0.1477, 0.8523, 0.0634]], "relaxed_in": "r²SCAN+rVV10", "starting_structure": "a calculated one from the Alexandria database"}, "values": {"band_gap_eV": 1.3, "gap_type": "direct", "valence_top_at": "zone-boundary point k = (0, 0, 1.5)", "conduction_bottom_at": "zone-boundary point k = (0, 0, 1.5)", "least_direct_gap_eV": 1.3, "band_gap_with_spin_orbit_eV": null}, "ground_state": {"method": "r²SCAN+rVV10", "program": "dft", "energy_above_hull_meV_per_atom": 69, "band_gap_eV": 0.0, "band_gap_with_spin_orbit_eV": 0.0, "magnetic_order": "ferrimagnetic", "kind_of_order_is_decided_in_this_method": false}, "notes_on_the_results": {"notes": ["Both edges belong to the majority spin.", "The structure was relaxed as a metal's, since r²SCAN+rVV10 leaves it no gap.", "The remaining notes are on the crystal's structure and ground state.", "The magnetic order is undecided, since the states that were compared may fill their orbitals differently."]}, "run_times": {"this_property": ["HSE06 single point with band energies (15 atoms, 36 k-points, bands at 7 k-points, spin-polarised): 38 min on 16 vCPUs (Intel Xeon)."]}}